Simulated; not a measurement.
{"formula": "LuBiO2", "space_group": "R-3m", "property": "Seebeck coefficient against doping and temperature", "of": {"carriers": "holes"}, "method": {"name": "Boltzmann equation at a constant relaxation time, on r²SCAN's bands with spin–orbit coupling", "program": "The DFT code and BoltzTraP2 26.3.1", "known_error": "In our tests on six undoped semimetals at 300 K, it had the wrong sign in four, and missed the measured coefficients by 9 to 177 μV/K. In later tests with the DFT code on ScAs and WSi₂, whose bands overlap by over 1 eV, it had the right signs, and missed their small coefficients by up to 7 μV/K. Our only test on a doped crystal whose bands overlap by over 0.1 eV in r²SCAN was Cu₃SbSe₄, which is really a semiconductor, and there it missed measured coefficients by up to 340 μV/K."}, "notes": ["Each mass is that of one parabolic band with as many holes and the same conductivity or Seebeck coefficient. Those are of the holes alone, and count the undoped crystal's own among them. The Seebeck mass is null where no such band was found.", "While one sign of carrier conducts, the coefficient depends on how the relaxation time changes with energy, and not on its length. The second set of values has scattering in proportion to the density of states, which in doped crystals missed measurements by more, nearly always falling short, and sometimes had the wrong sign. Among undoped semimetals it had the measured sign in CoSi, NbP, NbAs, TaAs and ScAs, but on r²SCAN's bands not in Fe₂VAl.", "Doping only moves the Fermi level in the static crystal's bands, which is crude at 10²¹ per cm³. Phonon drag and polarons are left out, and whether the crystal can be so doped or so heated isn't calculated."], "caution": "Some of these results are doubtful; see the notes after them.", "structure": {"cell": {"a": 3.426, "c": 20.675}, "sites": [["Lu", "3a", 0, 0, 0], ["Bi", "3b", 0, 0, 0.5], ["O", "6c", 0, 0, 0.3846]], "relaxed_in": "r²SCAN", "starting_structure": "a calculated one from the Alexandria database"}, "values": {"net_doping_per_cm3": [1e+18, 1e+19, 1e+20, 1e+21], "seebeck_coefficient_microvolt_per_K": {"300 K": [-3, -3, -3, 0], "600 K": [-2, -2, -2, -2], "900 K": [-2, -2, -2, -3]}, "seebeck_coefficient_with_scattering_by_density_of_states_microvolt_per_K": {"300 K": [4, 4, 4, 1], "600 K": [7, 7, 7, 2], "900 K": [10, 10, 9, 4]}, "seebeck_coefficient_by_axis_microvolt_per_K": {"a": {"300 K": [-3, -3, -2, 0], "600 K": [-1, -1, -1, -2], "900 K": [-2, -2, -2, -3]}, "c": {"300 K": [-104, -104, -110, 7], "600 K": [-149, -149, -153, -76], "900 K": [-172, -173, -176, -142]}}, "conductivity_over_relaxation_time_1e18_per_ohm_m_s": {"300 K": [550, 550, 540, 530], "600 K": [540, 540, 540, 530], "900 K": [540, 540, 540, 530]}, "conductivity_over_relaxation_time_by_axis_1e18_per_ohm_m_s": {"a": {"300 K": [820, 820, 810, 800], "600 K": [810, 810, 810, 800], "900 K": [810, 810, 810, 800]}, "c": {"300 K": [3.2, 3.2, 2.6, 0.93], "600 K": [4.4, 4.3, 3.8, 1.4], "900 K": [5.9, 5.8, 5.3, 2.2]}}, "undoped_seebeck_coefficient_microvolt_per_K": {"300 K": -3, "600 K": -2, "900 K": -2}, "undoped_seebeck_coefficient_with_scattering_by_density_of_states_microvolt_per_K": {"300 K": 4, "600 K": 7, "900 K": 10}, "undoped_seebeck_coefficient_by_axis_microvolt_per_K": {"a": {"300 K": -3, "600 K": -1, "900 K": -2}, "c": {"300 K": -104, "600 K": -149, "900 K": -172}}, "undoped_conductivity_over_relaxation_time_1e18_per_ohm_m_s": {"300 K": 550, "600 K": 540, "900 K": 540}, "undoped_conductivity_over_relaxation_time_by_axis_1e18_per_ohm_m_s": {"a": {"300 K": 820, "600 K": 810, "900 K": 810}, "c": {"300 K": 3.2, "600 K": 4.4, "900 K": 5.9}}, "undoped_carriers_of_each_sign_per_cm3": {"300 K": 5.4e+21, "600 K": 5.4e+21, "900 K": 5.4e+21}, "fermi_level_below_the_valence_band_top_eV": {"300 K": [1.29, 1.29, 1.31, 1.44], "600 K": [1.3, 1.3, 1.31, 1.44], "900 K": [1.3, 1.3, 1.31, 1.44]}, "conductivity_mass_in_electron_masses": {"300 K": [0.71, 0.71, 0.72, 0.72], "600 K": [0.71, 0.71, 0.71, 0.72], "900 K": [0.71, 0.71, 0.71, 0.73]}, "seebeck_mass_in_electron_masses": {"300 K": [null, null, null, null], "600 K": [0.34, 0.34, 0.34, 0.31], "900 K": [0.35, 0.35, 0.35, 0.31]}, "highest_power_factor_over_relaxation_time_1e10_W_per_m_K2_s": {"300 K": 0.071}, "doping_at_that_power_factor_per_cm3": {"300 K": 4e+20}, "seebeck_coefficient_at_that_power_factor_microvolt_per_K": {"300 K": 1}, "overlap_of_these_bands_eV": 3.08}, "ground_state": {"method": "r²SCAN", "program": "dft", "energy_above_hull_meV_per_atom": 114, "magnetic_order": "none"}, "notes_on_the_results": {"notes": ["The undoped crystal's own electrons and holes change the coefficient by 10 μV/K or more up to 10²¹ per cm³ at 300 K, up to 10²¹ at 600 K and up to 10²¹ at 900 K, and the second set's often at heavier doping and lower temperature too. Those values, of which some even have their sign reversed, hang on the overlap, and on giving electrons and holes the same relaxation time. r²SCAN can close a real gap. HSE06 gives these bands no gap.", "The bands have an overlap of 3.08 eV, against an overlap of 3.73 eV without spin–orbit coupling. A narrow gap or an overlap can change much with the method, and these results with it.", "Within 0.3 eV of their top, the valence bands have maxima at Γ (one valley).", "BoltzTraP2 interpolated the bands from 739 k-points that symmetry leaves distinct, and misses further points in and around the overlap by about 3 meV.", "If the real crystal has a gap, even HSE06 may leave it too narrow or closed, since the structure was relaxed without one, which can move the bonds that set it.", "The undoped values hang on the overlap, and the coefficient above all on the assumption that electrons and holes have the same relaxation time. At 300, 600 and 900 K the two sets disagree even in its sign, so the bands alone don't settle it.", "The values without an axis are for grains of all orientations side by side. It can conduct under 5% as well along c as it does at best, so the coefficient there is of little use, and a few carriers of the other sign can set it.", "The highest power factor is sought among the dopings of 10¹⁷ to 10²¹ per cm³ that give the coefficient the carriers' own sign, and leave the Fermi level within 0.5 eV of the overlap. At 600 and 900 K there is no such doping. At 300 K its coefficient is under 100 μV/K in size, so the carriers' own conduction of heat would leave a poor thermoelectric."]}, "run_times": {"this_property": ["r²SCAN+SOC single point with band energies, 4 runs (4 atoms, 722 k-points): from 8 s (bands at 66 k-points) to 15 s (bands at 301 k-points) on 16 vCPUs (AMD EPYC), summing to 50 s.", "BoltzTraP2, band interpolation and Boltzmann transport (4 atoms, 6 bands, 739 irreducible k-points): 39 s on 4 vCPUs (Intel Xeon).", "BoltzTraP2, band interpolation and search for valleys (4 atoms, 6 bands, 739 irreducible k-points): 34 s on 4 vCPUs (Intel Xeon).", "Together these used 18 vCPU-minutes."]}}